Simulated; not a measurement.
{"formula": "NbV4In", "space_group": "F-43m", "property": "electric field gradients and quadrupole couplings", "method": {"name": "r²SCAN", "program": "dft", "known_error": "In our tests on 74 crystals, none a known magnet or with a U, 83 quadrupole couplings lay typically 10% from the measured ones, but small ones can be far off, and in four salts with nearly degenerate d orbitals Fe's Mössbauer splittings were mostly 1.6 to 3 times too large."}, "notes": ["The gradients are for atoms at rest. Vzz is the tensor's principal value of largest size. A coupling is the size of eQVzz/h, for the isotope's tabulated quadrupole moment Q (Stone, IAEA, INDC(NDS)-0833, 2021).", "Spin–orbit coupling is left out, which can move the gradients at and beside In. In our tests it moved some heavy elements' by next to nothing, and Bi's in Bi₂Se₃ by over half.", "The gradients are those of the magnetic state, whose order, uneven filling of the orbitals or slight distortion can give a site a gradient or an asymmetry that the structure's symmetry forbids. Where it makes a site's atoms differ, the largest is given. An NQR line leaves out the hyperfine field of that order, which would split it."], "caution": "Some of these results are doubtful; see the notes after them.", "values": {"sites": {"Nb": {"Vzz_1e21_V_per_m2": -0.13, "asymmetry": 0.0, "isotope": "93Nb", "quadrupole_coupling_size_MHz": 1.01, "highest_NQR_line_MHz": 0.168}, "V": {"Vzz_1e21_V_per_m2": -2.77, "asymmetry": 0.02, "Vzz_axis": "along ⟨111⟩", "isotope": "51V", "quadrupole_coupling_size_MHz": 3.49, "highest_NQR_line_MHz": 0.747}, "In": {"Vzz_1e21_V_per_m2": -0.03}}}, "structure": {"cell": {"a": 7.172}, "sites": [["Nb", "4a", 0, 0, 0], ["V", "16e", 0.6284, 0.6284, 0.6284], ["In", "4c", 0.25, 0.25, 0.25]], "relaxed_in": "r²SCAN", "starting_structure": "a calculated one from the Alexandria database"}, "ground_state": {"method": "r²SCAN", "program": "dft", "energy_above_hull_meV_per_atom": 126, "magnetic_order": "antiferromagnetic", "kind_of_order_is_decided_in_this_method": false}, "notes_on_the_results": {"notes": ["Among the atoms of V, Vzz lies along 4 different directions.", "By Löwdin's projections, V's d orbitals hold 4.01 electrons, and dxy + dx²−y² − (dxz + dyz)/2 − dz² is −0.25, with z along the axis of Vzz. These counts move charge from anions to cations, so they compare only between sites with like neighbours, and to about 0.03 electron. A positive imbalance makes Vzz more positive, but uneven p orbitals, which aren't counted, often outweigh it.", "At Nb and In, a coarser mesh of k-points may change the gradient by up to a quarter, or by 0.04 × 10²¹ V/m² where it is small.", "At In the asymmetry comes out as 0.00, and 115In's coupling and highest NQR line as 0.542 and 0.09 MHz. Only Vzz is given as a value, and it shows only that the gradient is near zero, since in a metal so small a one may be mostly the k-mesh's noise.", "The remaining notes are on the crystal's structure and ground state.", "The magnetic order is undecided, since the lowest states are too close to rank with confidence. DFT often gives a metal weak moments that the real one lacks, so this one's may not be real."]}, "run_times": {"this_property": ["r²SCAN single point with electric field gradients, 2 runs (6 atoms, spin-polarised): 99 s (16×16×16 k-mesh) and 2.4 min (2,000 k-points) on 16 vCPUs.", "r²SCAN single point (6 atoms, 1,024 k-points, spin-polarised): 3.3 min on 4 vCPUs (Intel Xeon).", "Together these used 78 vCPU-minutes."]}}